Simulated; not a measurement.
{"formula": "Tl3Mn2PdCl9", "space_group": "P-3m1", "property": "effective masses", "method": {"name": "r²SCAN+U+rVV10 without spin–orbit coupling or phonons, as the bare bands' conductivity masses, averaged over each edge's carriers at 300 K", "program": "The DFT code and BoltzTraP2 26.3.1"}, "notes": ["A carrier's mass is the harmonic mean over directions.", "The distance to the next band is the least at one k-point, among the states within 0.1 eV of the edge.", "Spin–orbit coupling on its heavy atoms can change the masses markedly.", "Spin–orbit coupling splits a degenerate valence top, and can make the holes' density-of-states mass lighter.", "The moments are held in their order, which a real crystal may have lost at 300 K. Another order, even of nearly the same energy, can halve or double a heavy mass.", "Values are capped at 50 mₑ. A heavier mass is only rough, and the interpolation's noise can make it far too light.", "These masses can depend strongly on the U, and with the same U two codes differed by a quarter in one of our tests. Real carriers in such a crystal may hop as small polarons, which are left out.", "The remaining notes are on the crystal's structure and ground state.", "r²SCAN+U+rVV10 can choose the wrong magnetic order, or give one to a crystal that really has none."], "caution": "Some of these results are doubtful; see the notes after them.", "values": {"electron_mass_mₑ": 0.81, "electron_masses_by_direction_mₑ": {"in the ab plane": 0.54, "along c": "over 50"}, "electron_density_of_states_mass_mₑ": 2.4, "effective_density_of_conduction_states_at_300_K_per_cm3": 9.5e+19, "distance_to_the_next_conduction_band_of_its_spin_eV": 0.68, "hole_mass_mₑ": 8.0, "hole_masses_by_direction_mₑ": {"in the ab plane": 5.4, "along c": "over 50"}, "hole_density_of_states_mass_mₑ": 13, "effective_density_of_valence_states_at_300_K_per_cm3": 1.2e+21, "distance_to_the_next_valence_band_of_its_spin_eV": 0.0}, "structure": {"cell": {"a": 7.022, "c": 8.599}, "sites": [["Tl", "1a", 0, 0, 0], ["Tl", "2d", "1/3", "2/3", 0.3392], ["Mn", "2d", "1/3", "2/3", 0.8327], ["Pd", "1b", 0, 0, 0.5], ["Cl", "3e", 0.5, 0, 0], ["Cl", "6i", 0.1675, 0.8325, 0.6677]], "relaxed_in": "r²SCAN+U+rVV10 (U = 1.7 eV on Mn)", "starting_structure": "a calculated one from the Alexandria database"}, "ground_state": {"method": "r²SCAN+U+rVV10", "program": "dft", "energy_above_hull_meV_per_atom": 27, "magnetic_order": "antiferromagnetic"}, "notes_on_the_results": {"notes": ["Electrons: 0.54 mₑ in the ab plane and 2400 along c, with a harmonic mean of 0.81. Their density-of-states mass, with all bands and valleys, is 2.42 mₑ. At the edge's own wavevector, the next band of its spin lies 0.86 eV higher. Among the states within 0.1 eV of the edge, that vertical distance falls to about 0.68 eV.", "Holes: 5.44 mₑ in the ab plane and 200 along c, with a harmonic mean of 8.05. Their density-of-states mass, with all bands and valleys, is 12.9 mₑ. Two bands of one spin meet at the edge, to within 5 meV.", "The gap of these bands, 1.20 eV, is well under HSE06's, 2.27, but HSE06 can overstate the gaps of such compounds, so either may be the nearer.", "The magnetic cell is twice as large as the crystal's primitive cell. That folds the bands, so the next band can be the same one, brought from another wavevector.", "The remaining notes are on the crystal's structure and ground state.", "The crystal has moments on Pd, which has no U, and in our tests on such compounds the gap in r²SCAN+U+rVV10 was typically a third of HSE06's."], "on_the_method": {"known_error": "We have no test on magnets or on bands as narrow as its holes', whose masses depend strongly on the functional and the U, and whose real carriers often hop as small polarons."}}, "run_times": {"this_property": ["r²SCAN+U+rVV10 single point with band energies, 8 runs (30 atoms, 72 k-points, spin-polarised): from 29 s (bands at 1 k-point) to 5.3 min (bands at 160 k-points) on 16 vCPUs (Intel Xeon), summing to 22 min.", "BoltzTraP2, band interpolation and Boltzmann transport (30 atoms, 16 bands, 317 irreducible k-points): 5 s on 4 vCPUs (AMD EPYC).", "Together these used 5.9 vCPU-hours."]}}